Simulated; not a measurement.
{"property": "adsorption energy beyond DFT", "adsorbate": "AlMe3", "adsorbate_name": "trimethylaluminium", "adsorbate_formula": "C3H9Al", "surface": "bare monoclinic HfO₂(-111)", "series": ["Adsorption of the methylaluminium chlorides on bare monoclinic HfO₂(-111), changing the number of Cl", "Adsorption of compounds of Al on bare monoclinic HfO₂(-111), changing the ligands", "Adsorption of the compounds MMe3 on bare monoclinic HfO₂(-111), changing the central atom M", "Adsorption of AlMe3 on bare oxides, changing the oxide", "Adsorption of AlMe3 on bare HfO₂, changing its form and face", "Adsorption of AlMe3 on monoclinic HfO₂(-111), changing how the surface is ended"], "definition": "The energy of the slab with one adsorbate, less those of the relaxed clean slab and the free adsorbate, so that a negative one means binding. It has no zero-point, thermal or spin–orbit term.", "slab": "The slab was cut from the bulk crystal, with 3 trilayers, of which the lowest is held. Its back is bare and relaxed. Its cell has 72 O and 36 Hf, and one adsorbate on one side, which is 0.76 per nm².", "structures": "A value beyond DFT is from single points on r²SCAN+rVV10's lattice and structures, and not at its own minimum. The structure with the adsorbate is the lowest found in which it stays whole, from poses that learned potentials proposed. Its Al is bonded to 1 O of the surface; 1 of its C is bonded to 1 Hf of the surface.", "methods": {"RPA": "Exact exchange and the RPA's correlation on PBEsol's orbitals, with PAW, cutoffs of 570 eV for the orbitals and 200 eV for the response, and the DFT code's own corrections for that cutoff and for the mesh. It takes the whole slab, without spin, in a cell 24 Å high, with the Γ point, and the free adsorbate in a box. rSE adds renormalised single excitations.", "the functionals": "Plane-wave PAW DFT, with a dipole correction and Gaussian smearing of 0.01 eV, extrapolated to none. r²SCAN+rVV10 relaxed the slabs at a cutoff of 570 eV with the Γ point. rev-vdW-DF2, RPBE-D3, HSE06-D3 and ωB97M-V are self-consistent single points on those structures, at 510 eV (570 for ωB97M-V). D3 is the dftd3 library's, with zero damping for RPBE and Becke–Johnson damping for HSE06. The free adsorbate is in a box, at Γ, relaxed from a conformer that the learned potential OrbMol chose. The DFT code's cutoffs are the middle of a smooth edge, and its single points have its search for lower electronic states. The slab's runs have no spin, and that with the adsorbate was tested for a magnetic state."}, "known_errors": {"beyond DFT": "This sort of face and adsorbate is unchecked against measurements. Against 13 measured energies of small molecules on bare TiO₂, RPA+rSE erred by 0.23 eV (29%) on average, nearly all by binding too strongly, which missed our marks; RPA erred by 0.06 eV (8%) on average, which met our marks; r²SCAN+rVV10 erred by 0.14 eV (18%) in the same cases. rSE can overshoot in bonds to a metal with an empty d shell. In 76 adsorptions on covalent faces, mostly weak ones (with a median of 0.4 eV), correcting a cluster to CCSD(T) moved RPA+rSE by 0.03 eV (6%) on average, and the RPA alone lay 0.09 eV (17%) from the result. In tests of convergence alone, a finer mesh or a higher response cutoff moved the RPA by 0.01 eV (1%) on average.", "the functionals": "Against 25 measured energies of small molecules on bare MgO, TiO₂ and ZnO, r²SCAN+rVV10 passed our check. It missed them by 0.12 eV on average (20% of their mean), always binding too strongly, and changes between like cases by 0.08 eV (23%). The other methods' errors in the energies were 9% in rev-vdW-DF2, 17% in RPBE-D3, 24% in HSE06-D3 and 19% in ωB97M-V. None of those adsorbates had Al, so this case counts as unchecked. In 76 adsorptions of molecules on silicon and, less often, its oxide and nitride, mostly weak ones, the mean differences from our values corrected to CCSD(T) were 8% (0.05 eV) for r²SCAN+rVV10, 10% for rev-vdW-DF2, 12% for ωB97M-V, 15% for RPBE-D3 and 17% for HSE06-D3. In 70 random cases, two searches that were at least as thorough as this one differed by over 0.05 eV in five (by up to 1.2 eV, or about 50%), and in a sixth only one of them found a minimum with the molecule whole. So a lower structure is missed in a few per cent or more. In 25 cases, 1.3 to 2 times the area moved the energy by 0.02 eV on average (1%), and 0.19 at most. In 27 cases on nine crystalline faces, a slab half as thick again moved it by 0.01 eV on average (1%) and 0.08 at most, but on rutile TiO₂(110) the thickness moved it by up to 0.3 eV (12%)."}, "notes": ["The energies count from a single molecule, but its vapour can be largely dimers or larger clusters, from which it would bind less strongly."], "adsorption_energy_eV": {"RPA+rSE": -2.26, "RPA": -2.1, "r²SCAN+rVV10": -2.38, "rev-vdW-DF2": -1.98, "RPBE-D3": -1.87, "HSE06-D3": -2.49, "ωB97M-V": -2.42}, "agreement": "All the methods agree on the sign.", "parts_of_RPA+rSE_eV": {"without_correlation": -1.15, "RPA_correlation": -0.95, "single_excitations": -0.16}, "structure": {"about": "In Å, from the slab's nearest atom, with z along the outward normal.", "cell_ang": [[11.87, 0.0, 0.0], [-4.945, 11.033, 0.0], [0.0, 0.0, 30.0]], "adsorbate": ["Al -0.63 -0.34 1.64", "C 0.56 0.36 3.03", "H 0.13 0.31 4.03", "H 0.83 1.41 2.85", "H 1.50 -0.20 3.07", "C -1.23 -2.23 1.82", "H -1.37 -2.54 2.87", "H -0.52 -2.95 1.40", "H -2.22 -2.41 1.37", "C -2.28 0.95 1.60", "H -2.53 0.38 2.51", "H -2.07 1.96 1.95", "H -3.27 0.99 1.11"], "nearest_atoms_of_the_slab": ["O 0.00 0.00 0.00", "Hf -1.67 0.99 -0.84", "O -2.75 2.89 -0.52", "O -2.79 -0.96 -0.66", "Hf -2.21 -2.98 -1.15", "O -0.18 -2.42 -1.23", "O -0.97 -4.74 -0.95", "O -3.41 -4.54 -0.47", "O -3.44 1.06 -2.15", "Hf -4.67 -0.53 -1.48", "O -0.32 2.60 -0.91", "O -5.80 1.26 -1.18", "Hf 0.93 -4.20 -1.48", "Hf -4.62 2.94 -1.46", "Hf 1.04 -0.79 -1.55", "O -5.69 3.74 -0.03", "O 2.86 -0.85 -0.49"]}, "run_times": ["the RPA on PBEsol's orbitals, in the DFT code (121 atoms): 83 s on one H200.", "the RPA on PBEsol's orbitals, in the DFT code (108 atoms): 78 s on one H100.", "the RPA on PBEsol's orbitals, for the free adsorbate, in the DFT code (13 atoms): 27 s on one H100."]}